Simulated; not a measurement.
{"formula": "ScMgPd", "space_group": "P-62m", "property": "electric field gradients and quadrupole couplings", "method": {"name": "r²SCAN", "program": "our DFT code", "known_error": "In our tests on 74 crystals, 83 quadrupole couplings of various elements lay typically 10% from the measured ones, and within 25% four times in five, though small ones can be far off."}, "notes": ["The gradients are for atoms at rest. Vzz is the tensor's principal value of largest size. A coupling is the size of eQVzz/h, for the isotope's tabulated quadrupole moment Q (Stone, IAEA, INDC(NDS)-0833, 2021). A site's number counts its element's sites in the structure's order."], "caution": "Some of these results are doubtful; see the notes after them.", "values": {"sites": {"Sc": {"Vzz_1e21_V_per_m2": 1.03, "asymmetry": 0.55, "Vzz_axis": "at right angles to c (towards a neighbouring Pd)", "isotope": "45Sc", "quadrupole_coupling_size_MHz": 5.5, "highest_NQR_line_MHz": 1.14}, "Mg": {"Vzz_1e21_V_per_m2": 0.36, "asymmetry": 0.78, "isotope": "25Mg", "quadrupole_coupling_size_MHz": 1.72, "highest_NQR_line_MHz": 0.471}, "Pd1": {"Vzz_1e21_V_per_m2": 4.35, "asymmetry": 0.0, "isotope": "105Pd", "quadrupole_coupling_size_MHz": 69.5, "highest_NQR_line_MHz": 20.8}, "Pd2": {"Vzz_1e21_V_per_m2": 3.36, "asymmetry": 0.0, "isotope": "105Pd", "quadrupole_coupling_size_MHz": 53.6, "highest_NQR_line_MHz": 16.1}}}, "structure": {"cell": {"a": 7.189, "c": 3.854}, "sites": [["Sc", "3f", 0.41, 0, 0], ["Mg", "3g", 0.7474, 0, 0.5], ["Pd", "1a", 0, 0, 0], ["Pd", "2d", "1/3", "2/3", 0.5]], "relaxed_in": "r²SCAN", "starting_structure": "a calculated one from the Open Quantum Materials Database"}, "ground_state": {"method": "r²SCAN", "program": "our DFT code", "energy_above_hull_meV_per_atom": 11, "magnetic_order": "none"}, "notes_on_the_results": {"notes": ["The gradient at Pd1 and Pd2 is what is left of large parts that cancel. In our repeats of gradients over 0.3 × 10²¹ V/m² that passed our other checks, our DFT code's and VASP's sizes differed by over a quarter at 3 of 36 sites of Pd and 12 of 55 of Pt.", "At Mg, Pd1 and Pd2, a coarser mesh of k-points may change the gradient by up to a quarter, or by 0.04 × 10²¹ V/m² where it is small.", "The remaining notes are on the crystal's structure and ground state.", "Another structure of this formula, one built by analogy with a form of ScPdZn, in space group Cmcm, lies 10 meV per atom below the crystal."]}, "run_times": {"this_property": ["Our DFT code, r²SCAN single point with electric field gradients (9 atoms, 3,024 k-points): 21 s on 16 vCPUs (Intel Xeon).", "Our DFT code, r²SCAN single point with electric field gradients (9 atoms, 1,377 k-points): 62 s on 4 vCPUs (Intel Xeon).", "Together these used 9.7 vCPU-minutes."]}}